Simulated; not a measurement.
{"formula": "Tl2Hg3S4", "space_group": "C2/c", "property": "relaxed structure and ground state", "method": {"name": "BLYP", "program": "dft", "in_general": "The crystal is relaxed with density functional theory in a plane-wave PAW code, using BLYP, a GGA functional, with spin. DFT starts from a learned potential's guess (PET-MAD or PET-OMat) where that lies near the starting structure, and from the starting structure too where the guess goes far. A few collinear magnetic orders are tried wherever a moment survives, and the relaxation keeps the starting symmetry unless such an order lowers it. All this is at 0 K, for perfectly ordered crystals, without zero-point energy, spin–orbit coupling, a Hubbard U or long-range dispersion forces.", "caveats": ["Spin–orbit coupling, which is left out, may narrow this gap. In our tests on 202 insulators with thallium, pooled over methods from PBE and r²SCAN to hybrids and G₀W₀, it took 0.15 eV off the gap in the median, and up to 1.0."]}, "structure": {"cell": {"a": 13.164, "b": 6.839, "c": 16.461, "beta": 111.74}, "sites": [["Tl", "8f", 0.2093, -0.0081, 0.0929], ["Hg", "4e", 0, 0.0142, 0.25], ["Hg", "8f", 0.0447, 0.4938, 0.6614], ["S", "8f", 0.0747, 0.2366, 0.3948], ["S", "8f", 0.1563, 0.2239, 0.7334]], "relaxed_in": "BLYP", "starting_structure": "a measured one from the Crystallography Open Database", "before_relaxation": {"space_group": "C2/c", "cell": {"a": 11.493, "b": 6.695, "c": 12.937, "beta": 114.98}, "sites": [["Tl", "8f", 0.174, 0.0785, 0.0494], ["Hg", "4e", 0, 0.1252, 0.25], ["Hg", "8f", 0.0616, 0.3869, 0.6522], ["S", "8f", 0.0871, 0.3527, 0.4256], ["S", "8f", 0.1787, 0.1093, 0.7566]]}}, "values": {"volume_Å3_per_atom": 38.24, "density_g_per_cm3": 5.49, "formation_energy_eV_per_atom": -0.173, "band_gap_eV": 1.81, "least_direct_gap_eV": 1.97, "magnetic_order": "none"}, "measured": ["Measured at an unlisted temperature: a = 11.493 Å, b = 6.695 Å, c = 12.937 Å and β = 114.98° (Johnsen et al., Chemistry of Materials, 2011; COD 4000817). The relaxed volume is 52.6% larger. In the measured cell, the relaxed fractional coordinates put the farthest atom 0.86 Å from its measured place. One Tl atom's nearest Tl in the measured crystal lies at 3.44 Å, and in the relaxed one those two lie 5.04 Å apart. One Hg atom's 4 nearest S in the measured crystal lie at a mean of 2.56 Å, and in the relaxed one the same atoms lie at a mean of 2.70 Å. Either the calculation or the measurement may be at fault, since published coordinates are often much less sure than the cell."], "notes_on_the_results": {"notes": ["Relaxed Tl₂Hg₃S₄: space group C2/c, 18 atoms in the primitive cell, 38.24 Å³ per atom, 5.49 g/cm³", "Neighbours: Tl has 4 S at 3.03 to 3.45 Å [TlS₄, with angles of 80 to 171°]. Hg1 has 4 S (2 at 2.69 and 2 at 2.72 Å) [HgS₄ tetrahedron, angles 106 to 113°]. Hg2 has 2 S at 2.38 Å (173° apart). S1 has 2 Hg at 2.38 and 2.69 Å (97° apart) and 2 Tl at 3.28 and 3.45 Å. S2 has 2 Hg at 2.38 and 2.72 Å (99° apart) and 2 Tl at 3.03 and 3.37 Å. The shortest Hg–Hg distance is 3.52 Å.", "DFT ends in this structure from a learned potential's guess, which lay near the starting structure.", "Formation energy: −0.173 eV per atom, from hcp Tl (space group P6_3/mmc), solid Hg (space group R-3m) and orthorhombic S₈ (space group Fddd).", "Magnetism: no moments survive from a start with parallel spins.", "Band gap (BLYP): 1.81 eV, indirect, from the zone-boundary point k = (0.5, 0.5, 0) to a point near k = (0, 0.09, 0). The least direct gap is 1.97 eV, at a point near k = (0, 0.15, 0). Spin–orbit coupling, which is left out, may narrow this gap. In our tests on 202 insulators with thallium, pooled over methods from PBE and r²SCAN to hybrids and G₀W₀, it took 0.15 eV off the gap in the median, and up to 1.0. Here k is in the reciprocal axes of the conventional cell."]}, "run_times": {"this_calculation": ["BLYP single point (18 atoms, 24 k-points, spin-polarised): 18 s on 4 vCPUs (AMD EPYC).", "BLYP relaxation, 2 runs (18 atoms): 9 s (15 k-points, 2 steps) and 69 s (24 k-points, 15 steps) on 4 vCPUs (AMD EPYC).", "BLYP relaxation (18 atoms, 64 k-points, 2 steps): 31 s on 16 vCPUs (AMD EPYC).", "BLYP single point with band energies, 3 runs (18 atoms, 15 k-points): from 9 s to 28 s (both of those: bands at 34 k-points) on 16 vCPUs (AMD EPYC), summing to 47 s.", "Together these used 27 vCPU-minutes."]}}